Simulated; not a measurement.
{"formula": "C6H14Cr3N2O10", "space_group": "P-1", "property": "electric field gradients and quadrupole couplings", "method": {"name": "r²SCAN+U+rVV10 (U = 1 eV on Cr)", "program": "dft", "known_error": "In our tests on 74 crystals, none a known magnet or with a U, 83 quadrupole couplings lay typically 10% from the measured ones, but small ones can be far off, and in four salts with nearly degenerate d orbitals Fe's Mössbauer splittings were mostly 1.6 to 3 times too large."}, "notes": ["The gradients are for atoms at rest. Vzz is the tensor's principal value of largest size. A coupling is the size of eQVzz/h, for the isotope's tabulated quadrupole moment Q (Stone, IAEA, INDC(NDS)-0833, 2021). A site's number counts its element's sites in the structure's order.", "Our tests had no ²H, and no ¹⁴N in a molecule. Where water or a CH₃, NH₃ or NH₄ group turns, a measured coupling is an average, and can be far smaller.", "The remaining notes are on the crystal's structure and ground state.", "In our tests on oxides, the gap in r²SCAN with a U missed measured ones by 0.5 eV on average, and was about as often too wide as too narrow."], "caution": "Some of these results are doubtful; see the notes after them.", "values": {"sites": {"N1": {"Vzz_1e21_V_per_m2": -2.33, "asymmetry": 0.05, "Vzz_axis": "towards a neighbouring H", "isotope": "14N", "quadrupole_coupling_size_MHz": 1.15, "highest_NQR_line_MHz": 0.877}, "N2": {"Vzz_1e21_V_per_m2": -1.89, "asymmetry": 0.14, "Vzz_axis": "towards a neighbouring H", "isotope": "14N", "quadrupole_coupling_size_MHz": 0.935, "highest_NQR_line_MHz": 0.734}, "H1": {"Vzz_1e21_V_per_m2": 2.63, "asymmetry": 0.07, "isotope": "2H", "quadrupole_coupling_size_MHz": 0.182, "highest_NQR_line_MHz": 0.14}, "H2": {"Vzz_1e21_V_per_m2": 2.63, "asymmetry": 0.08, "isotope": "2H", "quadrupole_coupling_size_MHz": 0.182, "highest_NQR_line_MHz": 0.14}, "H3": {"Vzz_1e21_V_per_m2": 2.35, "asymmetry": 0.03, "isotope": "2H", "quadrupole_coupling_size_MHz": 0.162, "highest_NQR_line_MHz": 0.123}, "H4": {"Vzz_1e21_V_per_m2": 2.67, "asymmetry": 0.06, "isotope": "2H", "quadrupole_coupling_size_MHz": 0.185, "highest_NQR_line_MHz": 0.141}, "H5": {"Vzz_1e21_V_per_m2": 2.64, "asymmetry": 0.07, "isotope": "2H", "quadrupole_coupling_size_MHz": 0.182, "highest_NQR_line_MHz": 0.14}, "H6": {"Vzz_1e21_V_per_m2": 2.56, "asymmetry": 0.07, "isotope": "2H", "quadrupole_coupling_size_MHz": 0.177, "highest_NQR_line_MHz": 0.136}, "H7": {"Vzz_1e21_V_per_m2": 2.68, "asymmetry": 0.05, "isotope": "2H", "quadrupole_coupling_size_MHz": 0.185, "highest_NQR_line_MHz": 0.141}, "H8": {"Vzz_1e21_V_per_m2": 2.71, "asymmetry": 0.05, "isotope": "2H", "quadrupole_coupling_size_MHz": 0.187, "highest_NQR_line_MHz": 0.143}, "H9": {"Vzz_1e21_V_per_m2": 2.69, "asymmetry": 0.06, "isotope": "2H", "quadrupole_coupling_size_MHz": 0.186, "highest_NQR_line_MHz": 0.142}, "H10": {"Vzz_1e21_V_per_m2": 2.71, "asymmetry": 0.05, "isotope": "2H", "quadrupole_coupling_size_MHz": 0.187, "highest_NQR_line_MHz": 0.143}, "H11": {"Vzz_1e21_V_per_m2": 2.64, "asymmetry": 0.06, "isotope": "2H", "quadrupole_coupling_size_MHz": 0.183, "highest_NQR_line_MHz": 0.14}, "H12": {"Vzz_1e21_V_per_m2": 2.66, "asymmetry": 0.07, "isotope": "2H", "quadrupole_coupling_size_MHz": 0.184, "highest_NQR_line_MHz": 0.141}, "H13": {"Vzz_1e21_V_per_m2": 2.62, "asymmetry": 0.07, "isotope": "2H", "quadrupole_coupling_size_MHz": 0.181, "highest_NQR_line_MHz": 0.139}, "H14": {"Vzz_1e21_V_per_m2": 2.7, "asymmetry": 0.06, "isotope": "2H", "quadrupole_coupling_size_MHz": 0.187, "highest_NQR_line_MHz": 0.143}, "Cr1": {"Vzz_1e21_V_per_m2": 5.05, "asymmetry": 0.09, "isotope": "53Cr", "quadrupole_coupling_size_MHz": 18.3, "highest_NQR_line_MHz": 9.17}, "Cr2": {"Vzz_1e21_V_per_m2": 5.42, "asymmetry": 0.41, "isotope": "53Cr", "quadrupole_coupling_size_MHz": 19.7, "highest_NQR_line_MHz": 10.1}, "Cr3": {"Vzz_1e21_V_per_m2": 2.18, "asymmetry": 0.56, "isotope": "53Cr", "quadrupole_coupling_size_MHz": 7.9, "highest_NQR_line_MHz": 4.15}, "C1": {"Vzz_1e21_V_per_m2": 4.02, "asymmetry": 0.4}, "C2": {"Vzz_1e21_V_per_m2": 4.07, "asymmetry": 0.49}, "C3": {"Vzz_1e21_V_per_m2": 3.98, "asymmetry": 0.44}, "C4": {"Vzz_1e21_V_per_m2": 4.04, "asymmetry": 0.47}, "C5": {"Vzz_1e21_V_per_m2": 3.82, "asymmetry": 0.43}, "C6": {"Vzz_1e21_V_per_m2": 3.95, "asymmetry": 0.48}, "O1": {"Vzz_1e21_V_per_m2": -5.2, "asymmetry": 0.86, "isotope": "17O", "quadrupole_coupling_size_MHz": 3.22, "highest_NQR_line_MHz": 0.871}, "O2": {"Vzz_1e21_V_per_m2": -5.48, "asymmetry": 0.57, "isotope": "17O", "quadrupole_coupling_size_MHz": 3.39, "highest_NQR_line_MHz": 0.965}, "O3": {"Vzz_1e21_V_per_m2": -4.86, "asymmetry": 0.79, "isotope": "17O", "quadrupole_coupling_size_MHz": 3.01, "highest_NQR_line_MHz": 0.824}, "O4": {"Vzz_1e21_V_per_m2": -5.01, "asymmetry": 0.43, "isotope": "17O", "quadrupole_coupling_size_MHz": 3.1, "highest_NQR_line_MHz": 0.9}, "O5": {"Vzz_1e21_V_per_m2": -5.21, "asymmetry": 0.77, "isotope": "17O", "quadrupole_coupling_size_MHz": 3.22, "highest_NQR_line_MHz": 0.885}, "O6": {"Vzz_1e21_V_per_m2": -5.96, "asymmetry": 0.54, "isotope": "17O", "quadrupole_coupling_size_MHz": 3.69, "highest_NQR_line_MHz": 1.05}, "O7": {"Vzz_1e21_V_per_m2": 5.45, "asymmetry": 0.27, "isotope": "17O", "quadrupole_coupling_size_MHz": 3.37, "highest_NQR_line_MHz": 0.997}, "O8": {"Vzz_1e21_V_per_m2": -5.13, "asymmetry": 0.76, "isotope": "17O", "quadrupole_coupling_size_MHz": 3.18, "highest_NQR_line_MHz": 0.874}, "O9": {"Vzz_1e21_V_per_m2": 5.67, "asymmetry": 0.21, "isotope": "17O", "quadrupole_coupling_size_MHz": 3.51, "highest_NQR_line_MHz": 1.04}, "O10": {"Vzz_1e21_V_per_m2": -4.67, "asymmetry": 0.1, "isotope": "17O", "quadrupole_coupling_size_MHz": 2.89, "highest_NQR_line_MHz": 0.866}}}, "structure": {"cell": {"a": 7.318, "b": 9.456, "c": 10.036, "alpha": 87.76, "beta": 68.24, "gamma": 82.69}, "sites": [["N", "2i", 0.0526, 0.2787, 0.1515], ["N", "2i", 0.1618, 0.1159, 0.316], ["H", "2i", 0.0516, 0.0842, 0.0584], ["H", "2i", -0.0169, 0.2445, 0.4956], ["H", "2i", -0.0023, 0.6543, 0.9161], ["H", "2i", 0.0067, 0.456, 0.2881], ["H", "2i", 0.0431, 0.9437, 0.2622], ["H", "2i", 0.133, 0.9285, 0.6158], ["H", "2i", 0.1795, 0.6587, 0.6565], ["H", "2i", 0.1851, 0.8379, 0.8243], ["H", "2i", 0.2107, 0.3056, 0.391], ["H", "2i", 0.2143, 0.0461, 0.3791], ["H", "2i", 0.3216, 0.2219, 0.98], ["H", "2i", 0.3308, 0.3499, 0.1016], ["H", "2i", 0.3691, 0.0266, 0.1236], ["H", "2i", 0.4586, 0.1506, 0.2063], ["Cr", "2i", 0.206, 0.6811, 0.1221], ["Cr", "2i", 0.4197, 0.1769, 0.6498], ["Cr", "2i", 0.4726, 0.5256, 0.2937], ["C", "2i", 0.0205, 0.6552, 0.7018], ["C", "2i", -0.0005, 0.0567, 0.2867], ["C", "2i", 0.0296, 0.8607, 0.8394], ["C", "2i", 0.0849, 0.2589, 0.3865], ["C", "2i", 0.2741, 0.2512, 0.0927], ["C", "2i", 0.3346, 0.1291, 0.1786], ["O", "2i", 0.039, 0.7137, 0.2766], ["O", "2i", 0.1254, 0.5902, 0.027], ["O", "2i", 0.2778, 0.8266, 0.0454], ["O", "2i", 0.2757, 0.5368, 0.4307], ["O", "2i", 0.2929, 0.0955, 0.7899], ["O", "2i", 0.3461, 0.8648, 0.3843], ["O", "2i", 0.3651, 0.3675, 0.6892], ["O", "2i", 0.3666, 0.1421, 0.5152], ["O", "2i", 0.4127, 0.5741, 0.1462], ["O", "2i", 0.4298, 0.6353, 0.7278]], "relaxed_in": "r²SCAN+U+rVV10 (U = 1 eV on Cr)", "starting_structure": "a measured one from the Crystallography Open Database"}, "ground_state": {"method": "r²SCAN+U+rVV10", "program": "dft", "energy_above_hull_meV_per_atom": 403, "magnetic_order": "none"}, "notes_on_the_results": {"notes": ["By Löwdin's projections, N1's p orbital along the axis of Vzz holds 1.37 electrons, and the two across it 1.22 each on average; N2's p orbital along the axis of Vzz holds 1.36 electrons, and the two across it 1.23 each on average. These counts move charge from anions to cations, so they compare only between sites with like neighbours, and to about 0.03 electron. In our tests an imbalance of under 0.2 electron followed the gradient poorly.", "Where the asymmetry is near 1, Vzz's sign and axis say little.", "The remaining notes are on the crystal's structure and ground state.", "Its volume ends 7% smaller than in the measured structure from which it began. The calculation leaves out thermal and zero-point expansion."]}, "run_times": {"this_property": ["r²SCAN+U+rVV10 single point with electric field gradients (70 atoms, 75 k-points): 1.7 min on 16 vCPUs (Intel Xeon).", "r²SCAN+U+rVV10 single point (70 atoms, 75 k-points): 2.9 min on 16 vCPUs (Intel Xeon).", "Together these used 74 vCPU-minutes."]}}